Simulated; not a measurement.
{"formula": "Sc2Mn3Fe", "space_group": "Cmcm", "property": "relaxed structure and formation energy", "method": {"name": "r²SCAN", "program": "dft", "known_error": "On magnetic metals in our tests, it missed measured formation enthalpies by 0.08 eV per atom and volumes by 2% on average. Its competing phases and elements may have used any of our builds. Put on one zero, their energies agreed within 0.13 meV per atom in nine of ten, but about one magnetic run in fifty ended in another state."}, "notes": ["A learned potential took the relaxation's first steps, and DFT finished it. No distortion of lower symmetry was looked for, except any that an order of spins or orbitals brings, so the crystal may be unstable against one.", "The hull is built from a list of measured and predicted phases of these elements, in the same method. Most of those were relaxed by a learned potential and then loosely by DFT, which in a few left the potential's cell as it was.", "In our tests the cohesive energies of 22 transition metals missed by 0.4 eV per atom on average, and a compound carries its elements' errors in proportion.", "The states at the Fermi level are averaged over about 0.1 eV.", "A label such as Mn1 counts that element's sites, in the structure's order.", "r²SCAN puts the magnetic metals Cr, Fe and Co too low in energy beside many of their compounds, so one that has been made can seem unstable, most of all where that element is among its competing phases. In our tests, the formation energies of CoSb, Co₂P, Zr₂Co, HfCo₂, FeGe, FeSi and Cr₃Si lay about 0.1 to 0.2 eV per atom above measured ones, but those of Pt's alloys with Cr or Fe (CrPt₃, FePt, FePt₃ and Fe₃Pt) lay about as far below.", "A non-collinear magnetic order, of which none was calculated, may be lower.", "r²SCAN can give a metal moments that are too large, or that the real one lacks, and can choose the wrong order.", "r²SCAN's large moments on Mn made several metals' volumes over 5% too large in our tests."], "caution": "Some of these results are doubtful; see the notes after them.", "values": {"formation_energy_eV_per_atom": -0.075, "energy_above_hull_meV_per_atom": 70, "cohesive_energy_eV_per_atom": 3.81, "band_gap_eV": 0.0, "states_at_fermi_level_per_eV_per_atom": 0.53, "unenhanced_sommerfeld_coefficient_mJ_per_K2_per_mol_of_atoms": 1.25, "density_g_per_cm3": 5.38, "volume_Å3_per_atom": 15.98, "magnetic_order": "ferrimagnetic", "kind_of_order_is_decided_in_this_method": false, "net_moment_μB_per_formula_unit": 3.45, "dimensions_of_bonding": 3, "is_polar": false, "nearest_neighbours_Å": {"Mn–Fe": 2.5, "Mn–Mn": 2.5, "Sc–Mn": 2.93}, "neighbours": {"Sc": "9 Mn at 2.93 to 3.09 Å, 3 Fe (1 at 2.97 and 2 at 3.04 Å) and 4 Sc (1 at 2.97, 1 at 3.16 and 2 at 3.23 Å)", "Mn1": "4 Mn (2 at 2.50 and 2 at 2.57 Å), 2 Fe at 2.50 Å and 6 Sc (2 at 3.03 and 4 at 3.09 Å) [icosahedron]", "Mn2": "4 Mn at 2.50 to 2.67 Å, 2 Fe at 2.61 Å and 6 Sc (2 at 2.93, 2 at 2.98 and 2 at 3.03 Å) [icosahedron]", "Fe": "6 Mn (2 at 2.50 and 4 at 2.61 Å) and 6 Sc (2 at 2.97 and 4 at 3.04 Å) [icosahedron]"}, "lowest_mixture_of_other_formulas": [{"formula": "ScMn2", "space_group": "Fd-3m", "share_of_atoms": 0.75, "formation_energy_eV_per_atom": -0.138, "structure_is_by_analogy": true}, {"formula": "ScFe2", "space_group": "Fd-3m", "share_of_atoms": 0.25, "formation_energy_eV_per_atom": -0.164, "structure_is_from": "the Materials Project"}], "energy_above_that_mixture_meV_per_atom": 70}, "structure": {"cell": {"a": 5.31, "b": 8.63, "c": 8.369}, "sites": [["Sc", "8f", 0, 0.3383, 0.0615], ["Mn", "4c", 0, 0.8407, 0.25], ["Mn", "8g", 0.2484, 0.0957, 0.25], ["Fe", "4a", 0, 0, 0]], "relaxed_in": "r²SCAN", "before_relaxation": {"source": "a calculated one from the Alexandria database", "space_group": "P6_3/mmc", "cell": {"a": 4.821, "c": 8.237}, "sites": [["Sc", "4f", "1/3", "2/3", 0.0636], ["Mn", "6h", 0.8297, 0.6594, 0.25], ["Fe", "2a", 0, 0, 0]]}}, "notes_on_the_results": {"notes": ["The crystal's relaxation began in space group P6_3/mmc with 12 atoms in the primitive cell, and didn't keep that symmetry.", "The formation energy is relative to hcp Sc (ferromagnetic in r²SCAN, unlike the real metal; the moments lower that metal by about 40 meV per Sc atom), antiferromagnetic δ-Mn (lower in r²SCAN than its usual form) and ferromagnetic bcc Fe.", "No other structure of this formula was found to lie lower.", "The magnetic order is undecided, since the lowest states are too close to rank with confidence."]}, "run_times": {"relaxation_and_ground_state": ["The learned potential PET-OMat, first guess at the structure, which DFT may not use (12 atoms): 9 s on 4 vCPUs (Intel Xeon).", "r²SCAN single point, 5 runs (12 atoms, spin-polarised): from 27 s (320 k-points, light settings) to 4.0 min (75 k-points) on 4 vCPUs, summing to 6.8 min.", "r²SCAN single point, 4 runs (12 atoms, 320 k-points, spin-polarised, light settings): 91 s to 6.5 min each on 16 vCPUs, summing to 17 min.", "r²SCAN single point (12 atoms, 320 k-points, spin-polarised, light settings): 42 s on one H100 GPU.", "r²SCAN relaxation, 8 runs (spin-polarised): from 18 s (12 atoms, 320 k-points, 6 steps) to 2.9 min (24 atoms, 128 k-points, 10 steps) on 16 vCPUs (AMD EPYC), summing to 10 min.", "r²SCAN relaxation, 5 runs (spin-polarised): from 4 s (12 atoms, 180 k-points, 2 steps) to 8 s (24 atoms, 128 k-points, 12 steps) on one H100 GPU, summing to 30 s.", "r²SCAN relaxation, 6 runs (spin-polarised): from 52 s (12 atoms, 320 k-points, 6 steps) to 3.1 min (24 atoms, 108 k-points, 7 steps) on 4 vCPUs (Intel Xeon), summing to 10 min.", "r²SCAN single point, 20 runs: from 7 s (12 atoms, 320 k-points, light settings) to 2.6 min (24 atoms, 160 k-points, spin-polarised, light settings) on 4 vCPUs, summing to 19 min.", "r²SCAN single point, 21 runs (spin-polarised): from 10 s to 57 s (both of those: 12 atoms, 320 k-points, light settings) on 16 vCPUs, summing to 7.8 min.", "r²SCAN single point, 3 runs (spin-polarised): from 4 s (12 atoms, 500 k-points) to 6 s (24 atoms, 216 k-points) on one H100 GPU, summing to 15 s.", "r²SCAN single point, with its SCF unconverged, 4 runs (12 atoms, 320 k-points, spin-polarised, light settings): 5.2 to 17 min each on 4 vCPUs, summing to 39 min.", "r²SCAN single point with band energies (12 atoms, 500 k-points, bands at 193 k-points, spin-polarised): 4 s on one H100 GPU.", "Together these used 14 vCPU-hours and 92 s of an H100."]}}